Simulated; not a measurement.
{"formula": "SrZr4N6", "space_group": "Cmcm", "property": "Bader charges", "method": {"name": "r²SCAN, with Bader's analysis of the density", "program": "our DFT code", "known_error": "In our tests on over 100 crystals, our DFT code's and VASP's mean charges of an element differed by 0.01 e in the median, and by about 0.3 e at most, in perchlorates, where our DFT code's match a calculation with all the electrons."}, "notes": ["Sites are numbered by element in the order of the structure's list, and are given only where an element's atoms differ by 0.05 e or more.", "A Bader charge is not an oxidation state: in a salt it's usually smaller, and in an alloy it also counts how the atoms share the space.", "Our own script averages the atoms' charges, and gives any maximum of the density on a bond between two like atoms of a non-metal or metalloid to those atoms."], "values": {"mean_charges_e": {"Sr": 1.49, "Zr": 2.31, "N": -1.79}, "charges_of_unlike_sites_e": {"N1": -1.85, "N2": -1.7, "N3": -1.85, "N4": -1.73}, "mean_basin_volumes_Å3": {"Sr": 15.7, "Zr": 11.0, "N": 14.6}}, "structure": {"cell": {"a": 3.245, "b": 10.804, "c": 16.854}, "sites": [["Sr", "4c", 0, 0.1529, 0.25], ["Zr", "8f", 0, 0.1016, 0.6388], ["Zr", "8f", 0, 0.3683, 0.5473], ["N", "4a", 0, 0, 0], ["N", "4c", 0, 0.8281, 0.25], ["N", "8f", 0, 0.2645, 0.0793], ["N", "8f", 0, 0.4739, 0.6499]], "relaxed_in": "r²SCAN", "starting_structure": "a calculated one from the Alexandria database"}, "ground_state": {"method": "r²SCAN", "program": "our DFT code", "energy_above_hull_meV_per_atom": 0, "magnetic_order": "none"}, "notes_on_the_results": {"notes": ["The remaining notes are on the crystal's structure and ground state.", "At its size, the gap in r²SCAN is typically 20 to 40% too narrow, by our tests, and can be under half the real one."]}, "run_times": {"this_property": ["Our DFT code, r²SCAN single point with Bader charges (22 atoms, 160 k-points): 17 s on 16 vCPUs (AMD EPYC)."]}}